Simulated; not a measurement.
{"formula": "Y3MnAlS7", "space_group": "P6_3", "property": "effective masses", "method": {"name": "r²SCAN without spin–orbit coupling or phonons, as the bare bands' conductivity masses, averaged over each edge's carriers at 300 K", "program": "The DFT code and BoltzTraP2 26.3.1", "known_error": "We have no test on magnets, whose masses depend strongly on the functional."}, "notes": ["A carrier's mass is the harmonic mean over directions.", "The distance to the next band is the least at one k-point, among the states within 0.1 eV of the edge.", "The moments are held in their order, which a real crystal may have lost at 300 K. Another order, even of nearly the same energy, can halve or double a heavy mass.", "Coordinates of k are in the reciprocal axes of the conventional cell.", "The remaining notes are on the crystal's structure and ground state.", "r²SCAN can choose the wrong magnetic order, or give one to a crystal that really has none."], "caution": "The crystal's structure or ground state is in some doubt; see the notes after the results.", "structure": {"cell": {"a": 9.683, "c": 6.148}, "sites": [["Y", "6c", 0.1514, 0.3799, 0], ["Mn", "2a", 0, 0, 0.3217], ["Al", "2b", "1/3", "2/3", 0.4241], ["S", "2b", "1/3", "2/3", 0.7875], ["S", "6c", 0.0934, 0.5733, 0.2679], ["S", "6c", 0.1043, 0.2425, 0.5876]], "relaxed_in": "r²SCAN", "starting_structure": "a calculated one from the Materials Project"}, "values": {"electron_mass_mₑ": 2.2, "electron_masses_by_direction_mₑ": {"in the ab plane": 3.6, "along c": 1.3}, "electron_density_of_states_mass_mₑ": 3.0, "effective_density_of_conduction_states_at_300_K_per_cm3": 1.3e+20, "conduction_bottom_at": "near k = (0.3, 0.35, 0.4)", "distance_to_the_next_conduction_band_of_its_spin_eV": 0.01, "hole_mass_mₑ": 2.7, "hole_masses_by_direction_mₑ": {"in the ab plane": 3.0, "along c": 2.3}, "hole_density_of_states_mass_mₑ": 4.2, "effective_density_of_valence_states_at_300_K_per_cm3": 2.2e+20, "valence_top_at": "near k = (0, 0, 0.48)", "distance_to_the_next_valence_band_of_its_spin_eV": 0.0}, "ground_state": {"method": "r²SCAN", "program": "dft", "energy_above_hull_meV_per_atom": 12, "magnetic_order": "antiferromagnetic"}, "notes_on_the_results": {"notes": ["The remaining notes are on the crystal's structure and ground state.", "Without a U, the gap in r²SCAN of a compound with moments on an open d shell can be several times too narrow."]}, "run_times": {"this_property": ["r²SCAN single point with band energies, 6 runs (24 atoms, 96 k-points, spin-polarised): from 22 s (bands at 2 k-points) to 2.7 min (bands at 320 k-points) on 16 vCPUs (AMD EPYC), summing to 11 min.", "BoltzTraP2, band interpolation and Boltzmann transport (24 atoms, 10 bands, 468 irreducible k-points): 4 s on 4 vCPUs (Intel Xeon).", "Together these used 2.9 vCPU-hours."]}}